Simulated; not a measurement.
{"formula": "Cu3Te2Se", "space_group": "Imm2", "property": "Bader charges", "method": {"name": "r²SCAN, with Bader's analysis of the density", "program": "our DFT code", "known_error": "In our tests on over 100 crystals, our DFT code's and VASP's mean charges of an element differed by 0.01 e in the median, and by about 0.3 e at most, in perchlorates, where our DFT code's match a calculation with all the electrons."}, "notes": ["Sites are numbered by element in the order of the structure's list, and are given only where an element's atoms differ by 0.05 e or more.", "A Bader charge is not an oxidation state: in a salt it's usually smaller, and in an alloy it also counts how the atoms share the space.", "Our own script averages the atoms' charges, and gives any maximum of the density on a bond between two like atoms of a non-metal or metalloid to those atoms.", "Electrons between the atoms, as in an electride, count as an atom's unless the density has a maximum there.", "The values leave out spin–orbit coupling."], "caution": "The crystal's structure or ground state is in some doubt; see the notes after the results.", "values": {"mean_charges_e": {"Cu": 0.31, "Te": -0.18, "Se": -0.57}, "charges_of_unlike_sites_e": {"Cu1": 0.36, "Cu2": 0.28}, "mean_basin_volumes_Å3": {"Cu": 15.5, "Te": 32.7, "Se": 26.9}}, "structure": {"cell": {"a": 3.927, "b": 11.968, "c": 5.914}, "sites": [["Cu", "2a", 0, 0, 0], ["Cu", "4d", 0, 0.343, 0.0422], ["Te", "4d", 0, 0.1641, 0.2723], ["Se", "2b", 0, 0.5, 0.2804]], "relaxed_in": "r²SCAN", "starting_structure": "a calculated one from the Alexandria database"}, "ground_state": {"method": "r²SCAN", "program": "our DFT code", "energy_above_hull_meV_per_atom": 28, "magnetic_order": "none"}, "notes_on_the_results": {"notes": ["The remaining notes are on the crystal's structure and ground state.", "Another structure of this formula, one built by analogy with a form of Cu₃Te₂S, in space group Cmcm, lies 22 meV per atom below the crystal."]}, "run_times": {"this_property": ["Our DFT code, r²SCAN single point with Bader charges (6 atoms, 648 k-points): 30 s on 4 vCPUs (AMD EPYC)."]}}